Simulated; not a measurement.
{"formula": "Sr(VO)2(PO4)2·4H2O", "space_group": "Cc", "property": "Bader charges", "method": {"name": "r²SCAN+U (U = 1 eV on V), with Bader's analysis of the density", "program": "our DFT code", "known_error": "In our tests on over 100 crystals, our DFT code's and VASP's mean charges of an element differed by 0.01 e in the median, and by about 0.3 e at most, in perchlorates, where our DFT code's match a calculation with all the electrons."}, "notes": ["Sites are numbered by element in the order of the structure's list, and are given only where an element's atoms differ by 0.05 e or more.", "A Bader charge is not an oxidation state: in a salt it's usually smaller, and in an alloy it also counts how the atoms share the space.", "Our own script averages the atoms' charges, and gives any maximum of the density on a bond between two like atoms of a non-metal or metalloid to those atoms.", "The remaining notes are on the crystal's structure and ground state.", "r²SCAN+U can choose the wrong magnetic order, or give one to a crystal that really has none.", "A U can give moments to a compound with one d electron that really has none, as it does the metal SrVO₃, and VO₂, whose ions really pair."], "caution": "The crystal's structure or ground state is in some doubt; see the notes after the results.", "structure": {"cell": {"a": 9.015, "b": 8.996, "c": 12.818, "beta": 100.49}, "sites": [["Sr", "4a", 0.0035, 0.1902, -0.0018], ["V", "4a", 0.1194, 0.1098, 0.7017], ["V", "4a", 0.1452, 0.3853, 0.2898], ["H", "4a", 0.0543, 0.144, 0.4461], ["H", "4a", 0.2222, 0.5014, 0.4977], ["H", "4a", 0.2018, 0.0682, 0.5032], ["H", "4a", 0.1935, 0.3404, 0.5382], ["H", "4a", 0.2934, 0.3166, 0.9318], ["H", "4a", 0.3383, 0.288, 0.0568], ["H", "4a", 0.4144, -0.004, 0.9296], ["H", "4a", 0.4296, 0.0248, 0.0522], ["P", "4a", 0.3832, 0.3598, 0.7451], ["P", "4a", 0.3828, 0.1403, 0.2428], ["O", "4a", 0.0012, 0.2287, 0.3237], ["O", "4a", 0.096, 0.0874, 0.5108], ["O", "4a", 0.1078, 0.3689, 0.1636], ["O", "4a", 0.1349, 0.1164, 0.8279], ["O", "4a", 0.2104, 0.3957, 0.476], ["O", "4a", 0.2559, 0.315, 0.9981], ["O", "4a", 0.2556, 0.0533, 0.1738], ["O", "4a", 0.2738, 0.2558, 0.673], ["O", "4a", 0.3021, 0.4561, 0.8159], ["O", "4a", 0.3212, 0.2442, 0.3203], ["O", "4a", 0.3854, 0.0405, 0.495], ["O", "4a", 0.4567, 0.4544, 0.6678], ["O", "4a", 0.4623, 0.2278, 0.1643], ["O", "4a", 0.4948, 0.038, 0.3142]], "relaxed_in": "r²SCAN+U (U = 1 eV on V)", "starting_structure": "a calculated one from the Materials Project"}, "values": {"mean_charges_e": {"Sr": 1.72, "V": 2.19, "H": 0.64, "P": 3.88, "O": -1.35}, "charges_of_unlike_sites_e": {"O1": -1.5, "O2": -1.3, "O3": -0.89, "O4": -0.89, "O5": -1.29, "O6": -1.26, "O7": -1.51, "O8": -1.51, "O9": -1.51, "O10": -1.52, "O11": -1.24, "O12": -1.52, "O13": -1.5, "O14": -1.51}, "mean_basin_volumes_Å3": {"Sr": 16.8, "V": 7.4, "H": 1.7, "P": 2.7, "O": 14.6}}, "ground_state": {"method": "r²SCAN+U", "program": "our DFT code", "energy_above_hull_meV_per_atom": 0, "magnetic_order": "ferromagnetic", "kind_of_order_is_decided_in_this_method": false}, "notes_on_the_results": {"notes": ["The remaining notes are on the crystal's structure and ground state.", "The magnetic order is undecided, since the lowest states are too close to rank with confidence.", "The gap depends on the order: in r²SCAN+U and on the same k-points, another state, with opposed spins and no net moment, has a gap that is 0.23 eV wider."]}, "run_times": {"this_property": ["Our DFT code, r²SCAN+U single point with Bader charges (54 atoms, 72 k-points, spin-polarised): 1.8 min on 16 vCPUs (AMD EPYC)."]}}